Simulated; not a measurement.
{"formula": "FeRh4ZnAl2", "space_group": "P4/mmm", "property": "magnetic ground state among collinear orders", "method": {"name": "r²SCAN", "program": "dft", "known_error": "On metals of V to Ni other than oxides and halides in our tests, it told rightly whether a magnet has a net moment or is an antiferromagnet in 82 of 96, made strong magnets' net moments 14% too large on average, and gave moments to 13 of 22 that have no magnetic order. Its competing phases and elements may have used any of our builds. Put on one zero, their energies agreed within 0.13 meV per atom in nine of ten, but about one magnetic run in fifty ended in another state."}, "notes": ["The moments are spins alone, and a site's is that within a sphere whose radius is about 0.4 of its atom's shortest bond.", "Moments that are too large can reverse the polarisation's sign, as they do in iron.", "r²SCAN puts the magnetic metals Cr, Fe and Co too low in energy beside many of their compounds, so one that has been made can seem unstable, most of all where that element is among its competing phases.", "In our tests r²SCAN made most magnetic metals' net moments too large, a few by over half. A weak moment can be several times too large, and even a large one may not be real."], "caution": "Some of these results are doubtful; see the notes after them.", "structure": {"cell": {"a": 4.214, "c": 5.965}, "sites": [["Fe", "1a", 0, 0, 0], ["Rh", "4i", 0, 0.5, 0.2481], ["Zn", "1d", 0.5, 0.5, 0.5], ["Al", "1b", 0, 0, 0.5], ["Al", "1c", 0.5, 0.5, 0]], "relaxed_in": "r²SCAN", "starting_structure": "a calculated one from the Open Quantum Materials Database"}, "values": {"magnetic_order": "ferromagnetic", "kind_of_order_is_decided_in_this_method": true, "net_moment_μB_per_formula_unit": 4.54, "magnetisation_T": 0.5, "site_moments_μB": {"Fe": 3.43, "Rh": 0.34}, "spin_polarisation_at_fermi_level_percent": -10, "list_of_orders": [{"order": "parallel spins", "energy_meV_per_magnetic_atom": 0}, {"order": "spins opposed in none of the Fe–Fe pairs at 4.21 Å and 1/6 at 5.96 Å", "energy_meV_per_magnetic_atom": 36}, {"order": "spins opposed in none of the Fe–Fe pairs at 4.21 Å and 1/3 at 5.96 Å", "energy_meV_per_magnetic_atom": 60}, {"order": "spins opposed in all of the Fe–Fe pairs at 4.21 Å and none at 5.96 Å", "energy_meV_per_magnetic_atom": 122}]}, "ground_state": {"method": "r²SCAN", "program": "dft", "energy_above_hull_meV_per_atom": 13}, "notes_on_the_results": {"notes": ["By their coarse meshes of k-points, the list's energies can be several meV off.", "The polarisation is averaged over about 0.1 eV, and is negative since it favours the minority spin.", "This is the lowest state found from nine collinear starts. The list's distances and energies, per Fe, are from rougher runs with fewer k-points, on the structure relaxed from parallel spins. With the two compared states relaxed and with the full k-points, the best other state of short period (spins opposed in none of the pairs at 4.21 Å and 1/3 at 5.96 Å) lies 55 meV per Fe higher. An order that turns over less often, as with two layers up and two down, or unevenly, as with one spin in four, lies closer to parallel spins, at +36 meV per Fe in the rougher runs, but isn't counted as the best other state. The list leaves out further states, from +149 up."]}}